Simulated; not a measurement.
{"formula": "BiTaO4", "space_group": "P-1", "property": "vacancy", "of": {"defect": "Ta vacancy", "site": ["Ta", "2i", 0.2585, 0.675, 0.3097], "charge": 0}, "method": {"name": "r²SCAN supercell, relaxed in a fixed cell", "program": "dft", "known_error": "In 25 pure metals the vacancy's energy was 0.3 eV from the measured one on average and up to 1.1 eV off, and five vacancies other than O's in compounds with a gap were 0.2 to 1.1 eV too low; no alloy or metallic compound was checked, and of magnetic compounds only two oxides, whose O vacancies were 0.3 and 0.9 eV too high."}, "notes": ["Those differ slightly, which adds to the error of any difference between the runs, and can by itself fail a check.", "It is in a supercell of 96 atoms that repeats every 10.9 Å.", "In the compound the chemical potential of Ta is at most its element's, and wherever it is lower, the vacancy costs less by as much.", "Only the neutral defect was calculated, though in a crystal with a gap a charged one may cost less.", "An element's sites are numbered in the order in which the structure lists them.", "The values leave out spin–orbit coupling.", "The remaining notes are on the crystal's structure and ground state.", "A real form can lie above another if it is made at high pressure or temperature. DFT can also misrank two forms, as r²SCAN puts rutile above anatase, and hcp Co above bcc.", "With spin–orbit coupling a gap in r²SCAN is usually too narrow, so it needn't be nearer the real one than the gap without."], "caution": "Some of these results are doubtful; see the notes after them.", "structure": {"cell": {"a": 5.59, "b": 7.694, "c": 7.805, "alpha": 102.68, "beta": 90.16, "gamma": 93.5}, "sites": [["Bi", "2i", 0.2136, 0.1664, 0.384], ["Bi", "2i", 0.2678, 0.1187, 0.8789], ["Ta", "2i", 0.2585, 0.675, 0.3097], ["Ta", "2i", 0.2752, 0.6568, 0.8083], ["O", "2i", 0.0449, 0.8479, 0.8551], ["O", "2i", 0.0629, 0.8928, 0.3271], ["O", "2i", 0.0575, 0.4556, 0.781], ["O", "2i", 0.2075, 0.6705, 0.5493], ["O", "2i", 0.3408, 0.6838, 0.0531], ["O", "2i", 0.4253, 0.4522, 0.2705], ["O", "2i", 0.4559, 0.1662, 0.6359], ["O", "2i", 0.4893, 0.1058, 0.1783]], "relaxed_in": "r²SCAN", "starting_structure": "a calculated one from the Materials Project"}, "values": {"formation_energy_with_its_atom_put_in_its_element_eV": 14.43, "the_same_with_no_atom_moved_eV": 20.23, "element_as": "bcc Ta (space group Im-3m)", "change_of_net_moment_muB": 1.0}, "ground_state": {"method": "r²SCAN", "program": "dft", "energy_above_hull_meV_per_atom": 9, "magnetic_order": "none"}, "notes_on_the_results": {"notes": ["Of the sites that DFT relaxed, the cheapest is Ta1.", "Relaxing moves the nearest atoms: 6 O by between 0.73 Å inwards and 0.36 Å outwards. That counts only the distance from the site, and the whole move is up to 1.88 Å. The distances that shorten by 0.4 Å or more, to under 3.6 Å, are 1 O–O from 2.78 to 1.30 Å, 1 Bi–O from 3.15 to 2.24 Å, 1 O–O from 2.90 to 1.38 Å, 1 Bi–Bi from 3.97 to 3.55 Å, 1 O–Ta from 3.91 to 3.14 Å, 1 O–Ta from 4.24 to 3.37 Å and 7 more, which may include new bonds.", "The crystal's gap in r²SCAN is 3.39 eV, and the vacancy leaves 1.0 empty states in it, about 1.0 eV above the valence band.", "Many real oxides, nitrides and halides trap a hole on one or two anions beside a cation's vacancy, and a functional without exact exchange tends to spread it. So such a vacancy's empty levels may lie much deeper in the gap, and nothing here shows that it is a shallow acceptor.", "A learned potential (PET-OMat) gave DFT its first guesses. It also pushed the atoms around this vacancy to look for other minima, and the lowest that it reached in that way led DFT to the form that counts. Such a search can miss a still lower one. 20 further starting structures for DFT had a new bond or two between the vacancy's anions, or one anion moved into the empty site. Those gave no clearly lower form. Also relaxed: Ta2 from a starting structure with an anion in the empty site, 0.03 eV higher (its largest move is O's 1.91 Å and its shortest new contact is O–O at 1.33 Å); Ta2 from a pushed guess, 0.30 eV higher (its largest move is O's 1.61 Å and its shortest new contact is O–O at 1.31 Å); Ta1 from a starting structure with bonded anions, 0.40 eV higher (its largest move is O's 1.60 Å and its shortest new contact is O–O at 1.21 Å); Ta2 from a starting structure with bonded anions, 0.49 eV higher; Ta1 from a starting structure with an anion in the empty site, 0.52 eV higher; Ta2 from a starting structure with an anion in the empty site, 0.54 eV higher; Ta1 from a starting structure with an anion in the empty site, 0.72 eV higher; Ta2 from a starting structure with an anion in the empty site, 0.79 eV higher; Ta1 from a starting structure with an anion in the empty site, 0.81 eV higher; Ta1 from a starting structure with bonded anions, 0.93 eV higher; Ta2 from a starting structure with an anion in the empty site, 1.02 eV higher; Ta2 from a starting structure with bonded anions, 1.03 eV higher; and 11 more.", "The remaining notes are on the crystal's structure and ground state.", "The crystal lies 9 meV per atom above another structure of this formula, a measured one (COD 1532721) in space group Pnna.", "Without spin–orbit coupling, a wide gap in r²SCAN of an oxide of Bi is typically within about 10% of the measured edge of absorption."]}, "run_times": {"this_property": ["The learned potential PET-OMat, relaxations of a supercell with a vacancy (95 atoms, 2 defect positions): 3.1 min on 16 vCPUs (AMD EPYC).", "r²SCAN relaxation in a fixed cell, 32 runs (95 atoms, 4 k-points): from 49 s (13 steps) to 6.4 min (spin-polarised, 21 steps) on 16 vCPUs, summing to 69 min.", "r²SCAN single point, 35 runs: from 9 s (24 atoms, 48 k-points) to 2.0 min (95 atoms, 4 k-points, spin-polarised) on 16 vCPUs, summing to 28 min.", "r²SCAN single point (24 atoms, 16 k-points): 11 s on 4 vCPUs (AMD EPYC).", "r²SCAN single point (95 atoms, 4 k-points, spin-polarised): 2.5 min on 16 vCPUs (AMD EPYC).", "r²SCAN relaxation in a fixed cell, 18 runs (4 k-points): from 35 s (96 atoms, 7 steps) to 2.5 min (95 atoms, spin-polarised, 16 steps) on 16 vCPUs (AMD EPYC), summing to 26 min.", "r²SCAN single point, 18 runs (95 atoms, spin-polarised): from 30 s (4 k-points) to 91 s (12 k-points) on 16 vCPUs (AMD EPYC), summing to 12 min.", "Together these used 38 vCPU-hours.", "Its runs, timed or not, include those on the perfect crystal, but not any shared ones behind its element's energy."]}}